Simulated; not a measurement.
{"formula": "TlNiBr3", "space_group": "Pnma", "property": "magnetic ground state among collinear orders", "method": {"name": "r²SCAN+U+rVV10 (U = 2.4 eV on Ni)", "program": "dft", "known_error": "On oxides and halides with a U in our tests, it told rightly whether a magnet has a net moment or is an antiferromagnet in 158 of 184, missed measured ordered moments by 0.3 μB on average, and gave an order to 10 of 11 that really have none. Its competing phases and elements may have used any of our builds. Put on one zero, their energies agreed within 0.13 meV per atom in nine of ten, but about one magnetic run in fifty ended in another state."}, "notes": ["The moments are spins alone, and a site's is that within a sphere whose radius is about 0.4 of its atom's shortest bond.", "A label such as Br1 counts that element's sites, in the structure's order.", "The values with spin–orbit coupling rest on a further run, with no atom moved and the spins started along c. All the others leave it out.", "In our tests on five chlorides and bromides, the gap in r²SCAN with a U was up to 1.5 eV too narrow."], "caution": "Some of these results are doubtful; see the notes after them.", "structure": {"cell": {"a": 9.172, "b": 3.814, "c": 15.07}, "sites": [["Tl", "4c", 0.0586, 0.25, 0.1732], ["Ni", "4c", 0.3451, 0.25, 0.9468], ["Br", "4c", 0.2284, 0.25, 0.7963], ["Br", "4c", 0.3205, 0.25, 0.5008], ["Br", "4c", 0.4762, 0.25, 0.0986]], "relaxed_in": "r²SCAN+U+rVV10 (U = 2.4 eV on Ni)", "starting_structure": "a calculated one from the Open Quantum Materials Database"}, "values": {"magnetic_order": "antiferromagnetic", "kind_of_order_is_decided_in_this_method": true, "net_moment_μB_per_formula_unit": 0.0, "site_moments_μB": {"Ni": [1.64, -1.64], "Br1": [0.04, -0.04], "Br2": [0.09, -0.09], "Br3": [0.12, -0.12]}, "with_spin_orbit": {"sizes_of_spin_moments_μB": {"Ni": 1.63}}, "without_it_on_the_same_k_points": {"sizes_of_spin_moments_μB": {"Ni": 1.64}}, "list_of_orders": [{"order": "the ground state's order (spins opposed in none of the Ni–Ni pairs at 3.78 Å, all at 6.80 Å and half at 7.50 Å)", "energy_meV_per_magnetic_atom": -2.5}, {"order": "spins opposed in none of the Ni–Ni pairs at 3.78 Å, none at 6.80 Å and all at 7.50 Å", "energy_meV_per_magnetic_atom": -1.6}, {"order": "parallel spins", "energy_meV_per_magnetic_atom": 0}, {"order": "spins opposed in half of the Ni–Ni pairs at 3.78 Å, half at 6.80 Å and half at 7.50 Å", "energy_meV_per_magnetic_atom": 0.5}, {"order": "spins opposed in all of the Ni–Ni pairs at 3.78 Å, all at 6.80 Å and all at 7.50 Å", "energy_meV_per_magnetic_atom": 0.9}]}, "ground_state": {"method": "r²SCAN+U+rVV10", "program": "dft", "energy_above_hull_meV_per_atom": 3}, "notes_on_the_results": {"notes": ["By their coarse meshes of k-points, the list's energies can be several meV off.", "Spins are parallel out to 6.59 Å, and opposed in all of the Ni–Ni pairs at 6.80 Å and in half at 7.50 Å. The spins form (102) layers 1.4 to 3.0 Å apart, three up and three down.", "This is the lowest state found from 11 collinear starts. The list's distances and energies, per Ni, are from rougher runs with fewer k-points, on the structure relaxed from parallel spins. With the full k-points, and relaxed only where that promised a gain, this state lies 2.4 meV per Ni below parallel spins. Relaxing this order promised next to no gain, so its structure is the one to which the parallel start relaxed. The list leaves out further states, from +2.5 up."]}}